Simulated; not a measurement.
{"formula": "Sc2Ir2O7", "space_group": "Fd-3m", "property": "plasma frequency and Fermi velocity", "method": {"name": "r²SCAN", "program": "The DFT code and BoltzTraP2 26.3.1", "known_error": "In our tests on 28 metals, its plasma frequencies missed the measured ones by 13% in the median and were mostly too high, most of all in the magnets Fe and FeSn, at 1.7 and 2.6 times the measured."}, "notes": ["BoltzTraP2 interpolated the bands from 45 irreducible k-points. The sums over the Fermi surface are at 300 K, without spin–orbit coupling. The plasma frequency is Drude's, unscreened. All electrons are taken to have one mean free path λ, which isn't calculated. Correlations that make electrons heavier are left out.", "These are the figures of the magnetic order that is given, and can change much with that order.", "The remaining notes are on the crystal's structure and ground state.", "Without a U, r²SCAN can turn an insulating oxide or halide with moments into a metal.", "The magnetic orders were compared without spin–orbit coupling, which is strong on Ir, and can change which is lowest.", "r²SCAN can give a metal moments that are too large, or that the real one lacks, and can choose the wrong order."], "caution": "The crystal's structure or ground state is in some doubt; see the notes after the results.", "values": {"plasma_frequency_eV": 1.56, "rms_fermi_velocity_1e5_m_per_s": 2.02, "resistivity_times_mean_free_path_1e-16_ohm_m2": 42.7, "spin_polarisation_of_current_percent": -100}, "structure": {"origin_choice": 2, "cell": {"a": 9.855}, "sites": [["Sc", "16c", 0, 0, 0], ["Ir", "16d", 0.5, 0.5, 0.5], ["O", "8a", 0.125, 0.125, 0.125], ["O", "48f", 0.4046, 0.125, 0.125]], "relaxed_in": "r²SCAN", "starting_structure": "a calculated one from the Alexandria database"}, "ground_state": {"method": "r²SCAN", "program": "dft", "energy_above_hull_meV_per_atom": 87, "magnetic_order": "ferromagnetic"}, "notes_on_the_results": {"notes": ["The mean plasma frequency is 0.02 eV for the majority spin and 1.56 eV for the minority spin, which add in squares. In these sums the two spins have 0.00 and 0.25 states per eV and atom. With one relaxation time, the current's spin polarisation is 100%, in favour of the minority spin.", "The remaining notes are on the crystal's structure and ground state.", "The Ir ions lie on a symmetry axis and, by a rough count from the net moment, may have their d level partly filled, and no run started from a Jahn–Teller distortion that alternates from ion to ion. So r²SCAN could have missed a gap that needs such a distortion, or an order of the orbitals or charges.", "Spin–orbit coupling takes the ground state's density of states at the Fermi level from 0.23 to 0.36 per eV per atom."]}, "run_times": {"this_property": ["r²SCAN single point with band energies, 3 runs (22 atoms, 8×8×8 k-mesh, spin-polarised): from 12 s (bands at 20 k-points) to 74 s (bands at 320 k-points) on 16 vCPUs (AMD EPYC), summing to 1.7 min.", "BoltzTraP2, band interpolation and Boltzmann transport, 2 runs (22 atoms, 13 bands): 5 s (20 irreducible k-points) and 5 s (45 irreducible k-points) on 4 vCPUs (Intel Xeon).", "Together these used 28 vCPU-minutes."]}}